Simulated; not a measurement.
{"property": "migration barrier of a dopant or an impurity", "host": "BN", "host_structure": "hexagonal", "guest": "Sn", "defect": "interstitial Sn", "charge": 2, "unpaired_electrons": 0, "choice_of_charge": "A rough first look in r²SCAN tried the charges +4, +2 and 0, and set aside +4, for which it had no lowest form that held its carriers. This one was taken as the lowest of the rest over part of the gap. It needn't be the stable one at a given Fermi level.", "definition": "The highest point of the lowest path that was found on which the guest can travel without end in at least one direction, counted from the defect's lowest form (a form is a relaxed local minimum), at a fixed charge and spin. As for diffusion in equilibrium, the path needn't pass through that form, though a guest that starts there has to get out of it first. The guest may take a host atom's site while that atom stays beside it (within 3.3 Å for the lowest form, unless the path has a lower one, and about 4.7 Å on the way, or 0.3 Å more in the larger cell). It leaves out the energy to form the defect, and any trapping at others.", "method": "Plane-wave PAW DFT in our DFT code, on the host's measured lattice (Wyckoff, Crystal Structures, volume 1, 1963), with the supercell fixed and all atoms free, but for one far atom in each layer, whose two coordinates along the layer were fixed to keep the layers in register. Forms were relaxed from many starts and joined by climbing-image elastic bands, in r²SCAN at 420 eV, in 128 sites with one mean-value k-point. The search then went on from its low forms and hops in 432 sites with the Γ point. In all it took 56 relaxations and 39 bands in r²SCAN. r²SCAN's barrier is from single points on the deciding structures, at 520 eV with one mean-value k-point. HSE06's adds to each of those the change from r²SCAN to HSE06 in the 128-site cell, where both relaxed the forms and the bands. HSE06 had no search of its own. The barrier has no spin polarisation. Single points at 420 eV, with the searches' k-points, then tested the lowest form and the highest saddle against r²SCAN's triplet and, if that lay under 2.5 eV above, against a start with opposite spins. Warnings about magnetism can come from those. A charged cell has a uniform background, and no correction, which would nearly cancel in a barrier. There is no zero-point, thermal, spin–orbit or added dispersion term.", "known_errors": "Against measured barriers of interstitials, r²SCAN missed 13 in covalent semiconductors, mostly silicon, by 0.11 eV on average (at worst 0.75 too low); 5 of H, Li and He in TiO₂, SnO₂ and In₂O₃ by 0.42 eV on average (at worst 1.15 too low); and 10 loosely measured ones, most in nitrides, by 0.43 eV on average (at worst 1.15 too low). HSE06 did about as well. None was of a halogen or in HfO₂, ZrO₂ or Al₂O₃, and a measured barrier can include trapping or be along a harder direction. The search can miss a lower form or path. A second one, with other random starts and twice the effort, moved 3 of 97 barriers by over 0.1 eV. VASP, on the same structures, came within 0.02 eV of 18 r²SCAN barriers of closed-shell defects in hosts with a gap, on average, and 0.11 at worst.", "migration_barrier_eV": {"r2SCAN": 0.34, "HSE06": 0.38}, "r2SCAN_barrier_is_for_travel": "within the (0 0 1) plane", "directions": {"about": "These are r²SCAN's as relaxed, and those by extent count from form A. Directions and planes are in the conventional cell, and stand for their equivalents, which together may span more dimensions than one path does. All but the lowest had a lighter search, and so are upper bounds.", "r2SCAN_barriers_by_extent_of_travel_eV": {"within the (0 0 1) plane": 0.34}}, "path": {"about": "Structures and energies here are r²SCAN's as relaxed, before the final single points, and energies count from form A. A letter stands for all of a form's copies by symmetry, and a hop may be taken either way. Up to five of the lowest forms are listed, with those on the path. Other atoms than those named may lie well off their sites.", "forms": {"A": {"r2SCAN_energy_eV": 0.0, "is": "Sn between the sites. Nearest to the guest are 6 N at 2.61 Å and at least 6 B at 2.68 Å."}, "B": {"r2SCAN_energy_eV": 6.88, "is": "Sn between the sites, with a displaced B atom 2.2 Å from it. Nearest to the guest are 2 N at 1.96 to 1.99 Å, 1 B at 2.16 Å and 1 N at 2.33 Å."}, "C": {"r2SCAN_energy_eV": 7.09, "is": "Sn 0.9 Å from a site of B, with a displaced B atom 2.2 Å from it. Nearest to the guest are 3 N at 1.91 to 2.04 Å and 1 B at 2.17 Å."}, "D": {"r2SCAN_energy_eV": 7.83, "is": "Sn between the sites, with a displaced B atom 3.3 Å from it. Nearest to the guest are 3 N at 1.92 Å and 1 N at 2.21 Å."}}, "hops": [{"hop": 1, "between": ["A", "A"], "largest_moves": "Sn by 2.5 Å", "r2SCAN_energies_along_it_eV": [0.0, 0.05, 0.21, 0.34, 0.21, 0.05, 0.0], "is_the_highest": true}], "a_sequence_of_hops_that_repeats": [1], "at_the_highest_saddle": "Nearest to the guest are 1 B at 2.42 Å, 4 N at 2.45 to 2.63 Å and 3 B at 2.64 to 2.82 Å."}, "r2SCAN_as_relaxed_by_sites_in_the_supercell_eV": {"128": 0.35, "432": 0.34, "128, for the larger cell's form and saddle": 0.35}, "structures": {"about": "The cells are the host's measured ones. The atoms are those within 4.5 Å of the guest, in Å from it, as r²SCAN relaxed them. The saddle needn't lie beside the lowest form.", "space_group": "P6_3/mmc (194)", "conventional_cell_ang": [[2.504, 0.0, 0.0], [-1.252, 2.169, 0.0], [0.0, 0.0, 6.661]], "supercell_ang": [[15.024, 0.0, 0.0], [-7.512, 13.011, 0.0], [0.0, 0.0, 19.983]], "lowest_form": ["Sn 0.00 0.00 0.00", "N -1.26 -0.72 2.17", "N 0.00 1.45 2.17", "N 1.26 -0.72 2.17", "N -1.25 0.73 -2.17", "N 0.00 -1.45 -2.17", "N 1.26 0.72 -2.17", "B 0.00 -1.48 2.23", "B -1.29 0.74 2.23", "B 1.29 0.74 2.23", "B -1.28 -0.74 -2.23", "B 0.00 1.48 -2.23", "B 1.29 -0.74 -2.23", "N 0.00 -2.90 2.00", "N -2.51 1.45 2.00", "N 2.51 1.45 2.00", "N -2.51 -1.45 -2.01", "N 0.00 2.90 -2.01", "N 2.51 -1.45 -2.01", "B -2.53 -1.46 1.98", "B 0.00 2.92 1.98", "B 2.53 -1.46 1.98", "B -2.53 1.46 -1.98", "B 0.00 -2.92 -1.98", "B 2.53 1.46 -1.98", "N -2.50 -2.89 1.86", "N 2.50 -2.89 1.87", "N -3.75 -0.72 1.87", "N 1.25 3.61 1.86", "N -1.25 3.61 1.86", "N -3.75 0.72 -1.87", "N -2.50 2.89 -1.87", "N 3.75 -0.72 1.87", "N -1.25 -3.61 -1.87", "N 2.50 2.89 -1.87", "N 1.25 -3.61 -1.87", "N 3.76 0.72 -1.87", "B -1.26 -3.62 1.89", "B 1.26 -3.62 1.89", "B -3.77 0.72 1.89", "B -2.51 2.90 1.89", "B -2.51 -2.90 -1.89", "B -3.77 -0.72 -1.89", "B 2.51 2.90 1.89", "B 3.77 0.72 1.89", "B -1.26 3.62 -1.89", "B 1.26 3.62 -1.89", "B 2.51 -2.90 -1.89", "B 3.77 -0.72 -1.89"], "highest_saddle": ["Sn 0.00 0.00 0.00", "B 0.25 0.14 2.40", "N 0.25 0.15 -2.44", "N -1.02 -0.59 2.20", "N 1.48 -0.58 2.10", "N 0.24 1.58 2.10", "B -1.03 -0.59 -2.35", "B 1.53 -0.59 -2.29", "B 0.25 1.62 -2.29", "B -1.03 -2.06 2.04", "B -2.30 0.14 2.04", "N -1.00 -2.02 -2.11", "N -2.25 0.14 -2.11", "B 1.50 -2.06 1.97", "B -1.03 2.33 1.97", "N 1.50 -2.02 -2.08", "N -1.00 2.31 -2.08", "N 0.23 -2.75 1.92", "N -2.27 1.58 1.92", "B 2.76 0.15 1.93", "B 1.51 2.32 1.93", "N 2.75 0.14 -2.08", "N 1.50 2.31 -2.08", "B 0.25 -2.76 -2.06", "B -2.27 1.60 -2.06", "N 2.74 1.58 1.86", "B 2.76 1.59 -2.04", "N -2.27 -2.75 1.86", "N -3.52 -0.58 1.86", "B -2.27 -2.75 -1.95", "B -3.52 -0.59 -1.95", "N 2.74 -2.75 1.80", "N -1.01 3.75 1.80", "B 2.76 -2.75 -1.92", "B -1.00 3.77 -1.92", "N 3.99 -0.58 1.78", "N 1.49 3.74 1.78", "B -3.53 -2.03 1.81", "N -3.51 -2.02 -1.89", "B 4.01 -0.58 -1.92", "B 1.50 3.77 -1.92"]}, "warnings_in_any_run_including_those_set_aside": {"cutoff_below_recommended": "The cutoff of 420 eV is below the recommended 500 eV.", "neb_end_point": "The last end point has a residual force of 0.662 eV/Å, so the barrier from this end point is underestimated.", "lost_moment": "An atom or the cell lost its initial magnetic moment."}, "run_times": ["a first look at one charge, with several r²SCAN relaxations side by side, in our DFT code (129 atoms): 80 s on 16 vCPUs (AMD EPYC).", "a stretch of the search, which is many r²SCAN relaxations and elastic bands, in our DFT code, 2 runs (129 to 433 atoms): 2,720 to 4,354 s each on 16 vCPUs (AMD EPYC).", "r²SCAN single point, in our DFT code, 2 runs (129 atoms): 31 to 35 s each on 16 vCPUs (AMD EPYC).", "r²SCAN single point, at the higher cutoff and on the finer mesh, in our DFT code, 2 runs (433 atoms): 87 to 101 s each on 16 vCPUs (AMD EPYC).", "relaxations in r²SCAN and then in HSE06, in our DFT code (129 atoms): 91 s on 16 vCPUs (AMD EPYC).", "elastic bands in r²SCAN and then in HSE06, with their ends' relaxations, in our DFT code (129 atoms): 267 s on 16 vCPUs (AMD EPYC).", "HSE06 single point, in our DFT code (129 atoms): 45 s on 16 vCPUs (AMD EPYC).", "r²SCAN single points that test a closed shell against spin-polarised states, in our DFT code, 3 runs (129 to 433 atoms): 73 to 635 s each on 16 vCPUs (AMD EPYC)."]}